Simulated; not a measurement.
{"formula": "BaCa2As2", "space_group": "P-3m1", "property": "lattice thermal conductivity", "of": {"temperature_K": 300}, "method": {"name": "the phonons' Boltzmann equation with three-phonon, four-phonon and isotope scattering, and wave-like tunnelling between branches, on forces from r²SCAN+rVV10", "program": "The DFT code, phono3py 4.13 and FourPhonon 1.3, with our own scripts for the force constants", "known_error": "In our test of r²SCAN near 300 K on 44 crystals that are bonded in three dimensions, it lay typically 13% above single crystals' measured values and 50% above polycrystals', and one in ten was off by a factor of 2."}, "notes": ["The crystal is taken as perfectly ordered, and any mixing of its elements on one kind of site, as in a solid solution, would usually lower the conductivity, and greatly if their masses differ widely.", "The conductivity is a mean over directions, for the perfect lattice as it is at 0 K, whether or not that survives to this temperature.", "The force constants were fitted to the forces in 114 randomly displaced supercells, with Born charges found by perturbation theory with r²SCAN.", "The strongest bonds set the cubic forces' share, which says little of a loosely held atom.", "The carriers' medians are weighted by the heat that each mode carries, and that of the free path needn't be the product of the other two. These medians follow whichever modes still carry the heat, so more scattering can raise them.", "Branches are counted from the lowest at each wavevector.", "The phonons' mesh has 2,601 wavevectors, and a listed mode's share of the heat is that of all its equivalent wavevectors together. The modes nearest Γ also stand for the longer waves that the mesh misses, so their shares, and those of the lowest frequencies, depend on the mesh.", "Tunnelling between branches is in the conductivity, and is left out of the shares of the heat and of the medians.", "The grains' walls are taken to scatter every phonon. The values by axis within one grain have the bulk crystal's tunnelling.", "Wavevectors q are in the reciprocal axes of the conventional cell.", "The remaining notes are on the crystal's structure and ground state.", "The gap in r²SCAN+rVV10 is typically 20 to 30% too narrow, by our tests."], "structure": {"cell": {"a": 4.859, "c": 7.948}, "sites": [["Ba", "1a", 0, 0, 0], ["Ca", "2d", "1/3", "2/3", 0.3622], ["As", "2d", "1/3", "2/3", 0.7442]], "relaxed_in": "r²SCAN+rVV10", "starting_structure": "a calculated one, made by putting other elements into a structure from the Materials Project or the Crystallography Open Database and relaxing it with the learned potential PET-OMat"}, "values": {"conductivity_W_per_m_K": 3.4, "conductivity_by_axis_W_per_m_K": {"a": 3.7, "b": 3.7, "c": 3.0}, "isotopically_pure_conductivity_W_per_m_K": 3.5, "conductivity_in_100_nm_grains_W_per_m_K": 2.3, "conductivity_by_axis_within_one_100_nm_grain_W_per_m_K": {"a": 2.5, "b": 2.5, "c": 1.8}, "frequency_below_which_heat_is_carried_in_100_nm_grains_cm-1": {"50%": 60, "90%": 125}, "percent_of_heat_by_the_lowest_three_branches_in_100_nm_grains": 64, "lattice_thermal_diffusivity_mm2_per_s": 2.8, "isochoric_heat_capacity_MJ_per_m3_K": 1.22, "heat_carriers": {"median_free_path_nm": 35, "median_speed_km_per_s": 2.2, "median_lifetime_ps": 14, "percent_of_heat_capacity_that_carries_half_the_heat": 1.5}, "frequency_below_which_heat_is_carried_cm-1": {"50%": 49, "90%": 112}, "percent_of_heat_by_frequency_cm-1": {"0 to 20": 16, "20 to 40": 23, "40 to 60": 25, "60 to 80": 15, "80 to 100": 7, "100 to 120": 6, "120 to 140": 3, "over 140": 5}, "percent_of_heat_by_branch": {"1": 23, "2": 29, "3": 23, "4": 7, "5": 4, "6": 2, "7 to 15": 12}, "modes_that_carry_the_most_heat": [{"branch": 3, "at": "q = (1/17, 0, 0)", "equivalent_wavevectors": 6, "frequency_cm-1": 20, "speed_km_per_s": 4.3, "lifetime_ps": 96, "percent_of_heat": 5.4}, {"branch": 2, "at": "q = (1/17, 0, 1/9)", "equivalent_wavevectors": 6, "frequency_cm-1": 18, "speed_km_per_s": 2.7, "lifetime_ps": 210, "percent_of_heat": 4.3}, {"branch": 2, "at": "q = (1/17, 0, 0)", "equivalent_wavevectors": 6, "frequency_cm-1": 14, "speed_km_per_s": 2.9, "lifetime_ps": 85, "percent_of_heat": 2.2}, {"branch": 3, "at": "q = (0, 0, 1/9)", "equivalent_wavevectors": 2, "frequency_cm-1": 18, "speed_km_per_s": 3.8, "lifetime_ps": 120, "percent_of_heat": 1.9}, {"branch": 1, "at": "q = (1/17, 0, 0)", "equivalent_wavevectors": 6, "frequency_cm-1": 11, "speed_km_per_s": 2.3, "lifetime_ps": 120, "percent_of_heat": 1.9}, {"branch": 1, "at": "q = (1/17, 0, 1/9)", "equivalent_wavevectors": 6, "frequency_cm-1": 14, "speed_km_per_s": 2.1, "lifetime_ps": 150, "percent_of_heat": 1.9}, {"branch": 3, "at": "q = (0, 1/17, 1/9)", "equivalent_wavevectors": 6, "frequency_cm-1": 30, "speed_km_per_s": 4.4, "lifetime_ps": 32, "percent_of_heat": 1.7}, {"branch": 1, "at": "q = (0, 1/17, 1/9)", "equivalent_wavevectors": 6, "frequency_cm-1": 14, "speed_km_per_s": 2.2, "lifetime_ps": 120, "percent_of_heat": 1.5}], "heat_capacity_weighted_anharmonic_linewidth_percent_of_frequency": 1.5, "cubic_forces_at_classical_thermal_displacements_percent_of_harmonic": 19, "four_phonon_percent_of_heat_carrying_phonons_scattering": 8, "tunnelling_percent_of_conductivity": 2}, "ground_state": {"method": "r²SCAN+rVV10", "program": "dft", "energy_above_hull_meV_per_atom": 0, "magnetic_order": "none"}, "notes_on_the_results": {"notes": ["The conductivity would be 9% higher without four-phonon scattering, and 2% lower in the relaxation-time approximation.", "Our own correction for the longest sound waves, which phono3py's mesh samples poorly, gives 10% of the conductivity.", "By the fitted force constants, the lowest optical mode at Γ is 79 cm⁻¹, moving the atoms mostly perpendicular to c, with 63% of its kinetic energy on Ba, 25% on As and 12% on Ca; and the lowest mode of the waves that double the cell, at A, is 50 cm⁻¹, moving the atoms mostly perpendicular to c, with 79% of its kinetic energy on Ba and 16% on As.", "A separate calculation of its harmonic spectrum, by frozen waves, found no imaginary mode at its own wavevectors."]}, "run_times": {"this_property": ["Drawing of randomly displaced supercells: 1 s on 4 vCPUs (Intel Xeon).", "r²SCAN+rVV10 single point, 54 runs: from 10 s (30 atoms, 2×2×2 k-mesh) to 26 s (30 atoms, 18 k-points) on 16 vCPUs (AMD EPYC), summing to 12 min.", "r²SCAN+rVV10 single point, 64 runs: from 15 s (20 atoms, 2×2×2 k-mesh) to 27 s (25 atoms, 2×2×2 k-mesh) on 4 vCPUs (AMD EPYC), summing to 21 min.", "r²SCAN DFPT permittivity and Born charges with their ground state (5 atoms, 144 k-points, further k-points of its own for the field's response): 33 s on 4 vCPUs (AMD EPYC).", "phono3py and FourPhonon, phonon Boltzmann transport with three-phonon scattering and randomly sampled four-phonon processes, after a fit of force constants to given forces (5 atoms, 2,601 three-phonon q-points): 2.7 min on 16 vCPUs (Intel Xeon).", "Together these used 5.3 vCPU-hours."]}}